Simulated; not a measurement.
{"formula": "RbNaMgP2O7", "space_group": "Cmc2_1", "property": "Pockels effect", "method": {"name": "r²SCAN perturbation theory for χ⁽²⁾, the Raman tensors, the Born charges and the vibrations at Γ, in a clamped cell at 0 K and at low optical frequency", "program": "The DFT code, with our own scripts for combining those by Veithen, Gonze and Ghosez's formula", "known_error": "In our tests of χ⁽²⁾, from which the electrons' part follows, on 17 crystals with gaps over 1.5 eV in r²SCAN, a main entry was typically 15% from the one measured with infrared light and at worst 3 times it, in NaNO₂, and small entries were far rougher."}, "notes": ["The electrons' response keeps r²SCAN's own gap, which is about 4.9 eV on its k-mesh, though a mesh can miss the band edges. The electrons' part of r doesn't rest on the vibrations, and is given for its own best directions.", "The remaining notes are on the crystal's structure and ground state.", "A real form can lie above another if it is made at high pressure or temperature. DFT can also misrank two forms, as r²SCAN puts rutile above anatase, and hcp Co above bcc.", "The gap in r²SCAN is typically 20 to 30% too narrow, by our tests."], "values": {"largest_r_pm_per_V": null, "largest_n3r_pm_per_V": null, "largest_n3r_over_the_permittivity_along_the_field_pm_per_V": null, "largest_electrons_part_pm_per_V": 0.48, "refractive_indices_for_light_polarised": {"along a": 1.485, "along b": 1.48, "along c": 1.467}}, "structure": {"cell": {"a": 5.263, "b": 14.444, "c": 9.746}, "sites": [["Rb", "4a", 0, 0.1011, 0], ["Na", "4a", 0, 0.3611, 0.1942], ["Mg", "4a", 0, 0.1874, 0.4302], ["P", "4a", 0, 0.285, 0.7369], ["P", "4a", 0, 0.4445, 0.9092], ["O", "4a", 0, 0.2725, 0.5835], ["O", "4a", 0, 0.3963, 0.7566], ["O", "4a", 0, 0.4538, 0.38], ["O", "8b", 0.2369, 0.409, 0.9828], ["O", "8b", 0.2404, 0.2489, 0.8049]], "relaxed_in": "r²SCAN", "starting_structure": "a calculated one from the Materials Cloud three-dimensional crystals database, as copied in the data set Massive Atomic Diversity"}, "ground_state": {"method": "r²SCAN", "program": "dft", "energy_above_hull_meV_per_atom": 6, "magnetic_order": "none"}, "notes_on_the_results": {"notes": ["No r is given. A vibration at Γ is imaginary, at 68i cm⁻¹, so in r²SCAN the crystal would distort, unless zero-point motion or heat holds it. The ions' response is given only at a minimum. That vibration's kinetic energy is 93% O. Moving the atoms along the vibration at 68i cm⁻¹ would lower the space group to Cc.", "The remaining notes are on the crystal's structure and ground state.", "The crystal lies 6 meV per atom above another structure of this formula, a measured one (COD 4127085) in space group Pna2_1."]}, "run_times": {"this_property": ["r²SCAN DFPT Raman tensors and χ⁽²⁾ with their ground state (24 atoms, 18 k-points, 75-point k-mesh for the density and further k-points of its own for the field's response): 3.0 min on 16 vCPUs (Intel Xeon).", "r²SCAN DFPT Γ-point phonons, permittivity and Born charges with their ground state (24 atoms, 45 k-points, further k-points of its own for the field's response): 1.8 min on 16 vCPUs (Intel Xeon).", "Together these used 75 vCPU-minutes."]}}